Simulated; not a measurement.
{"formula": "K2SeS2O6", "space_group": "P2_1/c", "property": "orbital make-up of the electronic states", "method": {"name": "r²SCAN, with Löwdin's projections of the states", "program": "our DFT code", "known_error": "In our tests on 61 crystals, our DFT code and VASP agreed within 0.05 eV on a centre and 1 point on a share nine times in ten, but another choice of orbitals often changes a share by 10 to 60% of itself, and typically moves a centre by 0.1 eV, or by 0.3 for an early metal's d and 0.7 for a metal's p."}, "notes": ["Our DFT code projects the states on free atoms' orbitals, made orthogonal by Löwdin's method, and our own script averages over energy, so counts and shares are approximate.", "A shell's centre is the mean energy of the middle 80% of its filled states, over all its element's atoms, and its marks are the means around their 10% and 90% points. Its count includes its share of the bonds, so a formally empty shell has one too.", "What a shell has below the lowest energy that is counted, as in the 2s bands of N, O and F, is left out, so its count can be short.", "Energies are from the valence-band top, and states are counted down to −12 eV, or −17 for K 3p. A shell may have gaps between its marks, so its centre is a mean and needn't be a level. Weight in a distant band can pull a mark far out, and the centre too.", "The shares of the highest filled and the lowest empty state are means over any states that are degenerate with them. Those within 0.3 eV can differ, since a flatter band nearby can outweigh that state.", "The rest of the states lies in shells that aren't named, such as most elements' outer s, or in no orbital, as between the atoms. Most metals' empty p shells aren't projected on, so their neighbours' counts and shares take in part of that weight.", "These states are calculated without spin–orbit coupling, which would split Se 4p.", "The remaining notes are on the crystal's structure and ground state.", "The gap in r²SCAN is typically 20 to 30% too narrow, by our tests."], "structure": {"cell": {"a": 9.602, "b": 5.985, "c": 15.143, "beta": 110.14}, "sites": [["K", "4e", 0.0522, 0.2201, 0.1846], ["K", "4e", 0.2765, 0.2286, 0.9699], ["Se", "4e", 0.3686, 0.6686, 0.6991], ["S", "4e", 0.1523, 0.7104, 0.0893], ["S", "4e", 0.3061, 0.7413, 0.8286], ["O", "4e", 0.0345, 0.7293, 0.6254], ["O", "4e", 0.1521, 0.6638, 0.5069], ["O", "4e", 0.1663, 0.0302, 0.58], ["O", "4e", 0.2093, 0.5563, 0.8337], ["O", "4e", 0.2286, 0.5439, 0.3128], ["O", "4e", 0.4478, 0.7429, 0.9051]], "relaxed_in": "r²SCAN", "starting_structure": "a measured one from the Crystallography Open Database"}, "values": {"filled_shells": {"K 3p": {"electrons_per_atom": 6.0, "centre_eV": -11.91, "lower_mark_eV": -12.0, "upper_mark_eV": -11.8}, "Se 4p": {"electrons_per_atom": 4.2, "centre_eV": -1.7, "lower_mark_eV": -6.2, "upper_mark_eV": -0.1}, "S 3p": {"electrons_per_atom": 1.5, "centre_eV": -6.72, "lower_mark_eV": -8.4, "upper_mark_eV": -5.2}, "O 2p": {"electrons_per_atom": 4.9, "centre_eV": -3.64, "lower_mark_eV": -7.1, "upper_mark_eV": -1.4}}, "shares_within_0.3_eV_of_the_valence_band_top_percent": {"Se 4p": 80, "O 2p": 18, "the rest": 2}, "shares_within_0.3_eV_of_the_conduction_band_bottom_percent": {"Se 4p": 40, "O 2p": 18, "S 3p": 17, "the rest": 25}, "shares_of_the_highest_filled_state_percent": {"Se 4p": 82, "O 2p": 16, "the rest": 1}, "shares_of_the_lowest_empty_state_percent": {"Se 4p": 39, "O 2p": 16, "S 3p": 15, "the rest": 30}}, "ground_state": {"method": "r²SCAN", "program": "our DFT code", "energy_above_hull_meV_per_atom": 57, "magnetic_order": "none"}, "notes_on_the_results": {"notes": ["The highest energy at which K 3p holds most of the states is −11.82 eV, and the next band begins 1.65 eV above that."]}, "run_times": {"this_property": ["Our DFT code, r²SCAN single point with density of states (44 atoms, 45 k-points, 240-point k-mesh for the density of states): 2.5 min on 16 vCPUs (AMD EPYC)."]}}